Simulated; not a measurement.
{"formula": "Ca2AlSbO6", "space_group": "P2_1/c", "property": "Seebeck coefficient against doping and temperature", "of": {"carriers": "electrons"}, "method": {"name": "Boltzmann equation at a constant relaxation time, on HSE06's bands with spin–orbit coupling, as our own script fitted them to its levels and r²SCAN's", "program": "The DFT code and BoltzTraP2 26.3.1", "known_error": "In our only tests with gaps over 1 eV in r²SCAN, on three oxides and TiCoSb, whose gaps reach 2.2 eV, it fell short of all 14 measured coefficients, typically by a third."}, "notes": ["BoltzTraP2 interpolated the bands from 274 k-points that symmetry leaves distinct, and misses further points near the edges by about 1 meV.", "Each mass is that of one parabolic band with as many electrons and the same conductivity or Seebeck coefficient.", "The values without an axis are for grains of all orientations side by side. In so low a symmetry the axes are the conductivity's principal ones, which are found anew at each doping and temperature.", "While one sign of carrier conducts, the coefficient depends on how the relaxation time changes with energy, and not on its length. The second set of values has scattering in proportion to the density of states, which in doped crystals missed measurements by more, nearly always falling short, and sometimes had the wrong sign.", "The highest power factor is sought among the dopings of 10¹⁷ to 10²¹ per cm³ that give the coefficient the carriers' own sign, and leave the Fermi level within 0.5 eV of the gap.", "Doping only moves the Fermi level in the static crystal's bands, which is crude at 10²¹ per cm³. Phonon drag and polarons are left out, and whether the crystal can be so doped or so heated isn't calculated.", "The remaining notes are on the crystal's structure and ground state.", "The gap in r²SCAN is typically 20 to 30% too narrow, by our tests."], "caution": "Some of these results are doubtful; see the notes after them.", "structure": {"cell": {"a": 5.354, "b": 5.417, "c": 9.285, "beta": 125.07}, "sites": [["Ca", "4e", 0.2407, 0.0394, 0.7493], ["Al", "2a", 0, 0, 0], ["Sb", "2d", 0.5, 0, 0.5], ["O", "4e", 0.1662, 0.2148, 0.4601], ["O", "4e", 0.2464, 0.7075, 0.4603], ["O", "4e", 0.322, 0.0185, 0.2457]], "relaxed_in": "r²SCAN", "starting_structure": "a calculated one from the Alexandria database"}, "values": {"net_doping_per_cm3": [1e+18, 1e+19, 1e+20, 1e+21], "seebeck_coefficient_microvolt_per_K": {"300 K": [-400, -210, -68, null], "600 K": [-491, -296, -123, null], "900 K": [-545, -348, -165, null]}, "seebeck_coefficient_with_scattering_by_density_of_states_microvolt_per_K": {"300 K": [-349, -165, -43, null], "600 K": [-441, -247, -85, null], "900 K": [-493, -297, -119, null]}, "seebeck_coefficient_by_axis_microvolt_per_K": {"best conducting": {"300 K": [-400, -210, -68, null], "600 K": [-492, -296, -123, null], "900 K": [-545, -349, -165, null]}, "second": {"300 K": [-400, -210, -68, null], "600 K": [-491, -296, -123, null], "900 K": [-545, -348, -165, null]}, "third": {"300 K": [-400, -210, -68, null], "600 K": [-491, -296, -123, null], "900 K": [-546, -349, -165, null]}}, "conductivity_over_relaxation_time_1e18_per_ohm_m_s": {"300 K": [0.057, 0.56, 5.4, null], "600 K": [0.055, 0.55, 5.2, null], "900 K": [0.053, 0.53, 5.1, null]}, "conductivity_over_relaxation_time_by_axis_1e18_per_ohm_m_s": {"best conducting": {"300 K": [0.063, 0.62, 5.9, null], "600 K": [0.06, 0.6, 5.8, null], "900 K": [0.058, 0.58, 5.6, null]}, "second": {"300 K": [0.056, 0.55, 5.2, null], "600 K": [0.053, 0.53, 5.1, null], "900 K": [0.051, 0.51, 4.9, null]}, "third": {"300 K": [0.053, 0.52, 5.0, null], "600 K": [0.051, 0.5, 4.8, null], "900 K": [0.049, 0.49, 4.7, null]}}, "fermi_level_above_the_conduction_band_bottom_eV": {"300 K": [-0.05, 0.01, 0.15, null], "600 K": [-0.17, -0.04, 0.14, null], "900 K": [-0.3, -0.12, 0.11, null]}, "conductivity_mass_in_electron_masses": {"300 K": [0.49, 0.5, 0.53, null], "600 K": [0.51, 0.52, 0.54, null], "900 K": [0.53, 0.54, 0.55, null]}, "seebeck_mass_in_electron_masses": {"300 K": [0.48, 0.48, 0.5, null], "600 K": [0.49, 0.49, 0.5, null], "900 K": [0.5, 0.5, 0.51, null]}, "highest_power_factor_over_relaxation_time_1e10_W_per_m_K2_s": {"300 K": 2.9, "600 K": 8.0, "900 K": 14}, "doping_at_that_power_factor_per_cm3": {"300 K": 3e+19, "600 K": 8e+19, "900 K": 1e+20}, "seebeck_coefficient_at_that_power_factor_microvolt_per_K": {"300 K": -128, "600 K": -135, "900 K": -139}, "gap_of_these_bands_eV": 5.15}, "ground_state": {"method": "r²SCAN", "program": "dft", "energy_above_hull_meV_per_atom": 0, "magnetic_order": "none"}, "notes_on_the_results": {"notes": ["The bands are r²SCAN's, corrected by a fit to HSE06's own levels at 38 k-points. Near the edges the fit misses a point that is left out of it by about 4 meV, on average.", "The bands have a gap of 5.15 eV, against a gap of 4.13 eV in r²SCAN with spin–orbit coupling.", "Within 0.3 eV of their bottom, the conduction bands have minima at Γ (one valley).", "A null Seebeck coefficient at one doping is where the Fermi level would lie over 0.5 eV beyond the gap, which wasn't calculated."]}, "run_times": {"this_property": ["r²SCAN+SOC single point with band energies, 5 runs (20 atoms, 36 k-points): from 9 s (bands at 8 k-points) to 39 s (bands at 105 k-points) on 16 vCPUs, summing to 1.9 min.", "Gaussian-process model of a hybrid's correction to the bands, 3 runs: 1 to 2 s each on 4 vCPUs (AMD EPYC), summing to 4 s.", "HSE06+SOC single point with band energies, 2 runs (20 atoms, 18 k-points, light settings): 54 s (bands at 12 k-points) and 67 s (bands at 18 k-points) on 16 vCPUs (AMD EPYC).", "BoltzTraP2, band interpolation and Boltzmann transport (20 atoms, 17 bands, 274 irreducible k-points): 5 s on 4 vCPUs (AMD EPYC).", "BoltzTraP2, band interpolation and search for valleys (20 atoms, 17 bands, 274 irreducible k-points): 3 s on 4 vCPUs (AMD EPYC).", "Together these used 63 vCPU-minutes."]}}